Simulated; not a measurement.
{"formula": "Sc2AlN", "space_group": "C2/c", "property": "plasma frequency and Fermi velocity", "method": {"name": "r²SCAN", "program": "The DFT code and BoltzTraP2 26.3.1", "known_error": "In our tests on 28 metals, its plasma frequencies missed the measured ones by 13% in the median and were mostly too high, most of all in the magnets Fe and FeSn, at 1.7 and 2.6 times the measured."}, "notes": ["BoltzTraP2 interpolated the bands from 3589 irreducible k-points. The sums over the Fermi surface are at 300 K, without spin–orbit coupling. The plasma frequency is Drude's, unscreened. All electrons are taken to have one mean free path λ, which isn't calculated. Correlations that make electrons heavier are left out."], "values": {"plasma_frequency_eV": 2.25, "rms_fermi_velocity_1e5_m_per_s": 3.14, "resistivity_times_mean_free_path_1e-16_ohm_m2": 32.6, "lowest_plasma_frequency_eV": 1.19, "highest_plasma_frequency_eV": 2.65, "resistivity_times_mean_free_path_along_best_axis_1e-16_ohm_m2": 24.1, "resistivity_times_mean_free_path_along_worst_axis_1e-16_ohm_m2": 103}, "structure": {"cell": {"a": 9.639, "b": 5.562, "c": 14.801, "beta": 102.63}, "sites": [["Sc", "8f", 0.0511, 0.0827, 0.9067], ["Sc", "8f", 0.1105, 0.4149, 0.0813], ["Sc", "8f", 0.2236, 0.4176, 0.4187], ["Al", "4e", 0, 0.49, 0.25], ["Al", "8f", 0.2131, 0.1296, 0.2499], ["N", "4c", 0.25, 0.25, 0], ["N", "8f", 0.0814, 0.2441, 0.5001]], "relaxed_in": "r²SCAN", "starting_structure": "a calculated one from the Open Quantum Materials Database"}, "ground_state": {"method": "r²SCAN", "program": "dft", "energy_above_hull_meV_per_atom": 116, "magnetic_order": "none"}, "notes_on_the_results": {"notes": ["The plasma frequency is 2.65 eV at 3° from a, 2.61 along b and 1.19 at 3° from the normal to the ab plane, with a root mean square of 2.25. On their own k-mesh, these sums have 0.32 states per eV and atom at the Fermi level.", "The resistivity times λ is 24.1 × 10⁻¹⁶ Ω m² at 3° from a, 24.6 along b and 103 at 3° from the normal to the ab plane, with a harmonic mean of 32.6."]}, "run_times": {"this_property": ["r²SCAN single point with band energies, 12 runs (24 atoms, 120 k-points): from 17 s (bands at 61 k-points) to 82 s (bands at 1,196 k-points) on 16 vCPUs (AMD EPYC), summing to 11 min.", "BoltzTraP2, band interpolation and Boltzmann transport, 4 runs (24 atoms): from 3 s (8 bands, 61 irreducible k-points) to 12 s (9 bands, 1,214 irreducible k-points) on 4 vCPUs (AMD EPYC), summing to 24 s.", "BoltzTraP2, band interpolation and Boltzmann transport (24 atoms, 8 bands, 3,589 irreducible k-points): 36 s on 32 vCPUs (AMD EPYC).", "Together these used 3.4 vCPU-hours."]}}